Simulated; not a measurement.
{"formula": "Ru2GaB2", "space_group": "I4/mmm", "property": "electric field gradients and quadrupole couplings", "method": {"name": "r²SCAN", "program": "dft", "known_error": "In our tests on 74 crystals, 83 quadrupole couplings of various elements lay typically 10% from the measured ones, and within 25% four times in five, though small ones can be far off."}, "notes": ["The gradients are for atoms at rest. Vzz is the tensor's principal value of largest size. A coupling is the size of eQVzz/h, for the isotope's tabulated quadrupole moment Q (Stone, IAEA, INDC(NDS)-0833, 2021)."], "caution": "Some of these results are doubtful; see the notes after them.", "structure": {"cell": {"a": 2.907, "c": 12.76}, "sites": [["Ru", "4e", 0, 0, 0.3768], ["Ga", "2a", 0, 0, 0], ["B", "4d", 0, 0.5, 0.25]], "relaxed_in": "r²SCAN", "starting_structure": "a calculated one from the Alexandria database"}, "values": {"sites": {"Ru": {"Vzz_1e21_V_per_m2": -7.4, "asymmetry": 0.0, "isotope": "101Ru", "quadrupole_coupling_size_MHz": 82.3, "highest_NQR_line_MHz": 24.7}, "Ga": {"Vzz_1e21_V_per_m2": 0.28, "asymmetry": 0.0, "Vzz_axis": "along c", "isotope": "69Ga", "quadrupole_coupling_size_MHz": 1.17, "highest_NQR_line_MHz": 0.583}, "B": {"Vzz_1e21_V_per_m2": -1.15, "asymmetry": 0.0, "isotope": "11B", "quadrupole_coupling_size_MHz": 1.13, "highest_NQR_line_MHz": 0.563}}}, "ground_state": {"method": "r²SCAN", "program": "dft", "energy_above_hull_meV_per_atom": 70, "magnetic_order": "none"}, "notes_on_the_results": {"notes": ["At Ga, a coarser mesh of k-points changes the gradient by 5%.", "By Löwdin's projections, Ga's p orbital along the axis of Vzz holds 0.73 electrons, and the two across it 0.76 each on average. These counts move charge from anions to cations, so they compare only between sites with like neighbours, and to about 0.03 electron. In our tests an imbalance of under 0.2 electron followed the gradient poorly.", "At Ru and B, a coarser mesh of k-points may change the gradient by up to a quarter, or by 0.04 × 10²¹ V/m² where it is small."]}, "run_times": {"this_property": ["r²SCAN single point with electric field gradients, 2 runs (5 atoms): 13 s (3,456 k-points) and 14 s (8,000 k-points) on 4 vCPUs (AMD EPYC).", "r²SCAN single point (5 atoms, 1,600 k-points): 9 s on 4 vCPUs (AMD EPYC).", "Together these used 2.4 vCPU-minutes."]}}